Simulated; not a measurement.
{"formula": "Rb2TeI6", "space_group": "Fm-3m", "property": "the band gap as a Kohn–Sham gap plus an explicit derivative discontinuity", "method": {"name": "the GLLB-SC potential, starting from the crystal as relaxed in r²SCAN+rVV10", "program": "GPAW 26.7.0", "run_in": "GLLB-SC", "in_general": "Kuisma and colleagues' potential (2010) models exact exchange, and jumps when an electron is added. It runs self-consistently on the ground state's structure, in any antiferromagnetic order, without spin–orbit coupling. Against measured gaps (Tran and Blaha's list, 2017), at measured cells, ours err by 0.35 eV without bias for 29 common s–p semiconductors. They average 0.8 eV too high for 19 wide-gap insulators, and 0.9 too low for four copper(I) compounds. GPAW gives the levels and the discontinuity, and our own scripts find the band edges. Any check in JDFTx uses pseudopotentials from an atomic solver of our own, since it can't read GPAW's files."}, "values": {"band_gap_in_GLLB-SC_in_eV": 2.09, "excess_of_the_least_direct_gap_over_the_band_gap_in_GLLB-SC_in_eV": 0.36}, "structure": {"cell": {"a": 11.579}, "sites": [["Rb", "8c", 0.25, 0.25, 0.25], ["Te", "4a", 0, 0, 0], ["I", "24e", 0.2535, 0, 0]], "relaxed_in": "r²SCAN+rVV10", "starting_structure": "a calculated one from the Materials Cloud three-dimensional crystals database, as copied in the data set Massive Atomic Diversity"}, "notes_on_the_results": {"notes": ["Band gap in GLLB-SC, by GPAW, on the structure that r²SCAN+rVV10 gave: 2.09 eV, indirect, from X to L. The least direct gap is 2.46 eV, at L.", "The Kohn–Sham levels lie 1.44 eV apart, and the derivative discontinuity raises the empty ones by 0.66 eV.", "Band gap in r²SCAN+rVV10 itself, by our DFT code in the ground state: 1.39 eV, indirect, from Γ to L."]}, "run_times": {"this_calculation": ["GPAW, GLLB-SC ground state and band-edge search (9 atoms, 3×3×3 k-mesh): 4.8 min on 16 vCPUs (AMD EPYC)."]}}